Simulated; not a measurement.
{"formula": "Ca4AsPO", "space_group": "I4mm", "property": "point defect", "of": {"defect": "O vacancy"}, "method": {"name": "r²SCAN supercell at one k-point, searched from several starting structures in PBEsol, corrected for its size, and set against HSE06's band edges", "program": "VASP 6.6.1, with our DFT code for the band edges and the permittivity, and pydefect 0.10.1 for the correction", "known_error": "Seven anion vacancies' levels were 0.6 eV from measured ones on average; formation energies were 0.5 eV off for Schottky and Frenkel pairs, nearly all in halides, and a like calculation of neutral oxygen vacancies was 0.8 eV off."}, "notes": ["Charges from +2 to 0 were calculated, in a supercell of 49 atoms whose images lie 10.1 Å apart. There, at one mean-value k-point, away from Γ, VASP relaxed five defect structures with PBEsol, and then, with r²SCAN, the best at each charge that the defect held. A relaxation stops, often at its first step in the second functional, once it is predicted to gain under 4 meV more in the first or 8 meV in the second, and that gain is counted. One that runs out of steps may have up to 50 meV left. The size correction (after Kumagai and Oba) uses a static permittivity of 21 to 24 by axis.", "The remaining notes are on the crystal's structure and ground state.", "The gap in r²SCAN is typically 20 to 30% too narrow, by our tests."], "caution": "Some of these results are doubtful; see the notes after them.", "structure": {"cell": {"a": 4.508, "c": 15.245}, "sites": [["Ca", "2a", 0, 0, 0], ["Ca", "2a", 0, 0, 0.3455], ["Ca", "4b", 0, 0.5, 0.1679], ["As", "2a", 0, 0, 0.8071], ["P", "2a", 0, 0, 0.5342], ["O", "2a", 0, 0, 0.164]], "relaxed_in": "r²SCAN", "starting_structure": "a calculated one from the Alexandria database"}, "values": {"host_band_gap_eV": 2.03, "stable_charges": [2, 1, 0], "further_charges_may_be_stable": true, "transition_levels": [{"charges": "+2/+1", "above_valence_band_eV": 0.08, "below_conduction_band_eV": 1.95}, {"charges": "+1/0", "above_valence_band_eV": 1.42, "below_conduction_band_eV": 0.61}], "formation_energy_with_fermi_level_at_valence_band_top_eV": {"+2": -0.99, "+1": -0.91, "0": 0.52}, "formation_energy_with_fermi_level_in_mid_gap_eV": 0.11, "growth_for_these_energies": {"favours_the_defect": "most", "chemical_potentials_from_elements_at_0_K_eV": {"O": -6.59}, "in_equilibrium_with": ["elemental Ca", "solid Ca₄P₂O from the Materials Project", "solid Ca₅P₃ (structure by analogy)"]}, "opposite_growth": {"chemical_potentials_from_elements_at_0_K_eV": {"O": -4.66}, "in_equilibrium_with": ["solid Ca₄P₂O from the Materials Project", "solid CaO from the Materials Project", "solid CaP from the Materials Project"], "adds_to_formation_energy_eV": 1.93}, "unpaired_electrons": {"+2": 0, "+1": 1, "0": 0}, "capture_of_a_carrier": {"charge_before": 0, "captures": "hole", "zero_phonon_line_eV": 1.42, "relaxation_energy_eV": 0.34, "mean_phonon_energy_meV": 39, "huang_rhys_factor": 8.7, "classical_barrier_to_nonradiative_capture_eV": 0.86, "emission_peak_if_radiative_eV": 1.08, "emission_width_at_300_K_eV": 0.34}}, "ground_state": {"method": "r²SCAN", "program": "our DFT code", "energy_above_hull_meV_per_atom": 1, "magnetic_order": "none"}, "notes_on_the_results": {"notes": ["Aligned by the mean electrostatic potential, HSE06's valence-band top lies 0.26 eV below r²SCAN's, and its conduction-band bottom 0.14 eV above r²SCAN's, whose gap is 1.63 eV with the supercell's settings. Unless it is said below, a deep level stays put while those edges move, so its depth changes by that edge's shift.", "At a charge of +2, its 5 nearest Ca (at first 2.26 to 2.50 Å away) move about 0.1 Å outwards. At a charge of +1, with one unpaired electron and 76% of the atoms' spin on six Ca, its 5 nearest Ca (at first 2.26 to 2.50 Å away) move about 0.05 Å outwards. At a charge of 0, its 5 nearest Ca (at first 2.26 to 2.50 Å away) move about 0.05 Å outwards.", "At a charge of 0 the defect can capture a hole from the valence-band top, which frees 1.42 eV. The atoms then move, by 1.3 amu^½ Å in mass-weighted distance, and give 0.34 eV to phonons, so the emission peaks at 1.08 eV. Of that relaxation, 0.19 eV is the correction for the cell's size, mostly for the ions' polarisation beyond it. The motion and its forces are only those within the cell. By the forces that set off that motion, the phonons' mean energy is 39 meV, and so the Huang–Rhys factor is 8.7. That makes the band 0.27 eV wide at half its height in the cold, and 0.34 eV at 300 K. The two states' parabolas cross 0.86 eV up, which is the classical barrier to capture without light. Any error in HSE06's gap passes into these energies. Stiff modes rule the phonons' mean energy, so the Huang–Rhys factor is a lower bound. In our tests in GaN, this method's emission peaks were 0.15 to 0.9 eV too low.", "No run was made at a negative charge, since the search stops where PBEsol shows no level of the defect's own for more electrons, so such a state isn't ruled out. That near the valence-band top, and at so high a charge, (+2/+1) may not lie in the gap at all, given the error of the correction for the cell's size.", "O₂ is taken as no richer than at 1000 K and 1 bar, and all else is at 0 K. With the Fermi level less than 0.91 eV above the valence-band top its energy is below zero, so it would form until it had pushed the Fermi level back.", "The level (+2/+1) lies inside r²SCAN's own valence band, and would leave the gap if it moved with that edge to HSE06's."]}, "run_times": {"this_property": ["Our DFT code, r²SCAN single point (7 atoms, 75 k-points): 5 s on 4 vCPUs (Intel Xeon).", "Our DFT code, HSE06 single point with band energies (7 atoms, 75 k-points, bands at 1 k-point): 16 s on 16 vCPUs (AMD EPYC).", "Our DFT code, r²SCAN single point with band energies (7 atoms, 147 k-points, bands at 4 k-points): 6 s on 4 vCPUs (Intel Xeon).", "Our DFT code, r²SCAN DFPT Γ-point phonons, permittivity and Born charges with their ground state (7 atoms, 100 k-points, 600-point k-mesh for the density and further k-points of its own for the field's response): 45 s on 16 vCPUs (Intel Xeon).", "pydefect, finite-size charge corrections, 7 runs: 2 s each on 4 vCPUs (AMD EPYC), summing to 14 s.", "Its runs, timed or not, include those on the perfect crystal, and any on an element, but not those behind its hull of competing phases."]}}